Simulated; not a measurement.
{"formula": "Au2AgAl", "space_group": "I4/mmm", "property": "Bader charges", "method": {"name": "r²SCAN, with Bader's analysis of the density", "program": "our DFT code", "known_error": "In our tests on over 100 crystals, our DFT code's and VASP's mean charges of an element differed by 0.01 e in the median, and by about 0.3 e at most, in perchlorates, where our DFT code's match a calculation with all the electrons."}, "notes": ["A Bader charge is not an oxidation state: in a salt it's usually smaller, and in an alloy it also counts how the atoms share the space.", "Our own script averages the atoms' charges, and gives any maximum of the density on a bond between two like atoms of a non-metal or metalloid to those atoms.", "Electrons between the atoms, as in an electride, count as an atom's unless the density has a maximum there.", "The values leave out spin–orbit coupling."], "caution": "The crystal's structure or ground state is in some doubt; see the notes after the results.", "values": {"mean_charges_e": {"Au": -0.91, "Ag": 0.14, "Al": 1.68}, "mean_basin_volumes_Å3": {"Au": 21.7, "Ag": 15.2, "Al": 8.3}}, "structure": {"cell": {"a": 4.394, "c": 6.919}, "sites": [["Au", "4d", 0, 0.5, 0.25], ["Ag", "2a", 0, 0, 0], ["Al", "2b", 0, 0, 0.5]], "relaxed_in": "r²SCAN", "starting_structure": "a calculated one from the Alexandria database"}, "ground_state": {"method": "r²SCAN", "program": "our DFT code", "energy_above_hull_meV_per_atom": 63, "magnetic_order": "none"}, "notes_on_the_results": {"notes": ["The remaining notes are on the crystal's structure and ground state.", "The crystal's relaxation began in space group Immm with 4 atoms in the primitive cell, and ended within 0.03 Å of the higher symmetry of space group I4/mmm.", "Another structure of this formula, one from Alexandria in space group P4/mmm, lies 51 meV per atom below the crystal."]}, "run_times": {"this_property": ["Our DFT code, r²SCAN single point with Bader charges (4 atoms, 15×15×15 k-mesh): 47 s on 4 vCPUs (Intel Xeon)."]}}